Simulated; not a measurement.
{"formula": "Eu2Os2Si2B", "space_group": "C2/m", "property": "orbital make-up of the electronic states", "method": {"name": "r²SCAN, with Löwdin's projections of the states", "program": "our DFT code", "known_error": "In our tests on 61 crystals, our DFT code and VASP agreed within 0.05 eV on a centre and 1 point on a share nine times in ten, but another choice of orbitals often changes a share by 10 to 60% of itself, and typically moves a centre by 0.1 eV, or by 0.3 for an early metal's d and 0.7 for a metal's p."}, "notes": ["Our DFT code projects the states on free atoms' orbitals, made orthogonal by Löwdin's method, and our own script averages over energy, so counts and shares are approximate.", "A shell's centre is the mean energy of the middle 80% of its filled states, over all its element's atoms, and its marks are the means around their 10% and 90% points. Its count includes its share of the bonds, so a formally empty shell has one too.", "Energies are from the Fermi level, and states are counted down to −12 eV, or −17 for Eu 5d, Si 3p and B 2p. A shell may have gaps between its marks, so its centre is a mean and needn't be a level. Weight in a distant band can pull a mark far out, and the centre too.", "Densities of states are of both spins, and are converged to about 5%, except beside narrow peaks and in dips. Those at the Fermi level are averaged over about 0.1 eV, so beside a steep edge they take in its tail.", "The rest of the states lies in shells that aren't named, such as most elements' outer s, or in no orbital, as between the atoms. Most metals' empty p shells aren't projected on, so their neighbours' counts and shares take in part of that weight.", "The d shell of Eu is wide enough to take in part of the neighbours' states, so its weight in the filled states and at the Fermi level can be too high.", "These states are calculated without spin–orbit coupling, which would split Eu 4f and Os 5d.", "The remaining notes are on the crystal's structure and ground state.", "r²SCAN puts Eu's filled 4f levels too high, which narrows the gap of a compound of divalent Eu or closes it, and its volume can be 5% too small. It also binds trivalent Eu too weakly, by about 0.6 eV for each Eu atom beyond its usual error, in our test against measurement.", "r²SCAN can choose the wrong magnetic order in a metal."], "caution": "The crystal's structure or ground state is in some doubt; see the notes after the results.", "values": {"filled_shells": {"Eu 5d": {"electrons_per_atom": 1.7, "centre_eV": -3.06, "lower_mark_eV": -8.0, "upper_mark_eV": -0.4}, "Eu 4f": {"electrons_per_atom": 6.7, "centre_eV": -0.37, "lower_mark_eV": -0.6, "upper_mark_eV": -0.2}, "Os 5d": {"electrons_per_atom": 7.1, "centre_eV": -2.86, "lower_mark_eV": -5.4, "upper_mark_eV": -0.9}, "Si 3p": {"electrons_per_atom": 2.7, "centre_eV": -3.14, "lower_mark_eV": -5.3, "upper_mark_eV": -1.0}, "B 2p": {"electrons_per_atom": 2.3, "centre_eV": -2.91, "lower_mark_eV": -4.6, "upper_mark_eV": -1.1}}, "states_at_the_fermi_level_per_eV_per_atom": 0.93, "mean_states_per_eV_per_atom_in_ranges_from_the_fermi_level": {"−1.5 to 0 eV": 1.79, "−0.3 to 0 eV": 2.39, "0 to 0.3 eV": 0.56, "0 to 1.5 eV": 0.41}, "shares_at_the_fermi_level_percent": {"Eu 4f": 57, "Os 5d": 17, "Eu 5d": 13, "Si 3p": 6, "B 2p": 2, "the rest": 5}, "states_at_the_fermi_level_per_eV_per_atom_of_its_element": {"Eu 5d": 0.43, "Eu 4f": 1.84, "Os 5d": 0.56, "Si 3p": 0.19, "B 2p": 0.15}}, "structure": {"cell": {"a": 11.24, "b": 4.21, "c": 7.29, "beta": 130.44}, "sites": [["Eu", "4i", 0.4304, 0, 0.1701], ["Os", "4i", 0.2091, 0, 0.3228], ["Si", "4i", 0.1673, 0, 0.6061], ["B", "2a", 0, 0, 0]], "relaxed_in": "r²SCAN", "starting_structure": "a guess, made by putting other elements into another crystal's structure, and relaxing or resizing it with learned potentials"}, "ground_state": {"method": "r²SCAN", "program": "our DFT code", "energy_above_hull_meV_per_atom": 0, "magnetic_order": "antiferromagnetic", "kind_of_order_is_decided_in_this_method": false}, "notes_on_the_results": {"notes": ["Within 1.5 eV of the Fermi level the density of states, per eV and atom and averaged over about 0.1 eV, is highest (5.29) at −0.40 eV. It stays above half of that from −0.58 to −0.18 eV. Within 1.5 eV of the Fermi level it is lowest (0.25) at the upper end of that range.", "The remaining notes are on the crystal's structure and ground state.", "The magnetic order is undecided, since the lowest states are too close to rank with confidence.", "Spin–orbit coupling takes the ground state's density of states at the Fermi level from 0.93 to 1.15 per eV per atom. So large a change may come from a sharp peak, and is then unreliable."]}, "run_times": {"this_property": ["Our DFT code, r²SCAN single point with density of states (14 atoms, 180 k-points, 1,152-point k-mesh for the density of states, spin-polarised): 42 s on 16 vCPUs (AMD EPYC)."]}}